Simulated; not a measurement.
{"formula": "Mg2ZnMoO6", "space_group": "R3", "property": "electronic permittivity and Born charges", "method": {"name": "HSE06 perturbation theory, with the ions held, on the structure from r²SCAN", "program": "dft", "known_error": "In our tests of HSE06 on 19 crystals without moments, the electronic permittivity was typically 2% from the measured one, and at worst 35% too low."}, "notes": ["The indices and the reflectance, at normal incidence, hold well below the gap and above the vibrations, and the polarisability is by Clausius and Mossotti's relation. A single permittivity is a mean over directions, and the single index and the reflectance follow from the mean electronic permittivity. The principal indices are listed lowest first, and the birefringence is their spread.", "Tensors have x along a and y in the plane of a and b, and a Born tensor is that of the atom at its site's listed position, with a row for each direction of the field. An element's sites are numbered in the structure's order.", "The structure's stability wasn't tested in HSE06.", "The remaining notes are on the crystal's structure and ground state.", "The gap in r²SCAN is typically 20 to 30% too narrow, by our tests."], "structure": {"cell": {"a": 5.165, "c": 14.15}, "sites": [["Mg", "3a", 0, 0, 0], ["Mg", "3a", 0, 0, 0.4951], ["Zn", "3a", 0, 0, 0.7503], ["Mo", "3a", 0, 0, 0.2918], ["O", "9b", 0.021, 0.3426, 0.9049], ["O", "9b", 0.0477, 0.6746, 0.0602]], "relaxed_in": "r²SCAN", "starting_structure": "a calculated one from the Alexandria database"}, "values": {"electronic_permittivity": 3.98, "refractive_index": 2.0, "principal_refractive_indices": [1.899, 2.041, 2.041], "birefringence": 0.142, "reflectance_below_the_gap": 0.11, "electronic_polarisability_Å3_per_formula_unit": 13.0, "electronic_permittivity_tensor": [[4.17, 0, 0], [0, 4.17, 0], [0, 0, 3.61]], "born_charges_e": [{"site": "Mg1", "mean": 2.04, "tensor": [[2.43, 0.23, 0], [-0.23, 2.43, 0], [0, 0, 1.27]]}, {"site": "Mg2", "mean": 2.3, "tensor": [[2.06, -0.48, 0], [0.48, 2.06, 0], [0, 0, 2.78]]}, {"site": "Zn", "mean": 2.31, "tensor": [[2.51, 0.42, 0], [-0.42, 2.51, 0], [0, 0, 1.91]]}, {"site": "Mo", "mean": 5.91, "tensor": [[6.53, -0.5, 0], [0.5, 6.53, 0], [0, 0, 4.67]]}, {"site": "O1", "mean": -2.06, "tensor": [[-1.71, -0.8, -0.47], [-0.92, -2.86, -0.62], [-0.59, -0.9, -1.62]]}, {"site": "O2", "mean": -2.12, "tensor": [[-2.78, -0.03, 0.77], [-0.13, -1.67, 0.24], [0.59, 0.12, -1.92]]}]}, "ground_state": {"method": "r²SCAN", "program": "dft", "energy_above_hull_meV_per_atom": 47, "magnetic_order": "none"}, "run_times": {"this_property": ["HSE06 single point (10 atoms, 50 k-points): 9 s on 16 vCPUs (AMD EPYC).", "HSE06 DFPT permittivity and Born charges with their ground state (10 atoms, 50 k-points, further k-points of its own for the field's response): 29 s on 16 vCPUs (Intel Xeon).", "Together these used 10 vCPU-minutes."]}}